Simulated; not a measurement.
{"fragment": "SiCl4", "formula": "SiCl4", "covered_by": "CO*, 4 in the cell, or 3.0 a nm²", "face": "Mo₃Si(110)", "about": "Part of a network of reactions for the thermal atomic layer deposition of Mo3Si on itself. The slab was cut from the crystal at rev-vdW-DF2's lattice (a = 4.891 Å), and is 6.7 Å thick, with its lowest 44% of atoms held and Si outermost. In rev-vdW-DF2 it had the lowest surface energy of 15 endings of 5 low-index faces that aren't polar, each in its smallest cell, at chemical potentials midway between those of the film's equilibria with its two neighbouring solids. In rev-vdW-DF2's tests of this slab with Cl, CO and an adatom, a finer k-mesh than the energies' moved an energy of adsorption by up to 0.008 eV (0.5%), a wider cell (where the site was the same) by 0.005 eV (0.3%), and more held layers by 0.05 eV (3.1%), where the percentages are of those energies' mean size.", "method": "Plane-wave PAW DFT in our DFT code. rev-vdW-DF2 made the structures and vibrations, from starts that learned potentials proposed, and r²SCAN+rVV10, optB88-vdW and RPBE are single points on those structures. optB88-vdW is close kin to rev-vdW-DF2, so their agreement shows little. RPBE has no dispersion, so it binds large fragments too weakly, to the slab and to each other. A star marks what is adsorbed. Energies are electronic, with no zero-point energy unless they say so. PET-MAD ran with D3 dispersion. The slab is Mo48Si24, with its lowest 32 atoms held, in a cell of 1.35 nm² by 25 Å, with a dipole correction. Its k-mesh is 2×2 shifted for structures and 3×3 shifted for energies, which are extrapolated from a Gaussian smearing of 0.2 eV. Each energy had a search for lower electronic states. rev-vdW-DF2's also tested for a magnet, and the other methods have spin only where it found one. In a bond or a structure the slab's atoms are marked (s) and the layer's (l), and z is from the slab's highest atom under the layer alone. Atoms count as bonded within 1.22 times the sum of their covalent radii plus 0.1 Å, and hollows of different stacking aren't told apart. Wavenumbers are with the slab held still, so by the reduced mass the stretch of a bond to one of its atoms is too low, by up to about half where that atom is much the lighter. The layer is held still too, so the stretch of a heavy atom's bond to one of its light atoms can be several times too low. The layer's copies are spectators, and whatever the equation names is added to them. Every structure has that same count, which stay whole on the slab but are arranged anew, and its energy is taken against the layer alone, as its own search arranged it, which needn't be the lowest way. What is added can squeeze the spectators into the rest of a small cell, which can cost more than on a wide face at this coverage. Only a metal atom that is added, bare or in a complex, may bond to spectators, and not if one of its ligands is their like. Any other bond to one counts as another species, and so as another step. Whether such a layer would form, or last at a process's temperature, isn't tested here.", "the_layer_alone_in_rev-vdW-DF2": {"copies_by_their_bonds": {"C to 1 Mo": 4}}, "known_errors": ["Against 9 binding energies of H, O and small molecules on Ru, Rh and Ir, derived from measurements, the mean absolute error was 0.33 eV (29% of the mean size) in rev-vdW-DF2, 0.49 (43%) in r²SCAN+rVV10, 0.33 (29%) in optB88-vdW and 0.29 (25%) in RPBE. In rev-vdW-DF2, all of them were too strong. RPBE's error is mostly that of NH₃ and two alkanes, which it binds too weakly or not at all. In rev-vdW-DF2, 7 differences between them of over 0.2 eV (0.61 on average) were 25% off, and 100% had the right sign. So rev-vdW-DF2 missed our pass mark (0.2 eV and 25%, with differences under 50% off and 85% right in sign). Trends between faces are barely tested. No measured case had a halogen, a precursor or a large ligand, or was on Mo or a compound.", "That check is of clean faces. Among spectators only two values were checked, water's binding among O on Ru and CO's barrier to burning among O on Rh (with 0.44 of a layer, against the measured 0.5), and the mean absolute error was 0.18 eV (20% of the mean size) in rev-vdW-DF2, 0.33 (37%) in r²SCAN+rVV10, 0.18 (21%) in optB88-vdW and 0.27 (30%) in RPBE. These are too few for a pass.", "A lower arrangement may exist. A fragment that is no step's reactant has seldom had such a start.", "Of 161 random states and tops on covered faces, a search twice as long from another seed found one lower by over 0.1 eV for 29 (18%), by 1.12 eV at most, and only a higher one for 25. It found one for 1 of the 2 that had none.", "In 14 random cases with no spin in the narrower cells, VASP's r²SCAN+rVV10 gave the saddles' heights over their two ends within 0.008 eV of this program's on average (1.0% of their mean size), and 0.04 eV at worst."], "search": "The learned potential PET-MAD relaxed 56 starts, and then 32 changes to the lowest. The starts brought the free molecule down onto the layer or into a hole in it, or took its poses from the clean face, so a lower form may lie behind a barrier. Another learned potential relaxed the lowest again. DFT relaxed 6 of the proposed structures.", "reaction": "SiCl4(g) → SiCl4*", "its_energy_eV": {"covered": {"rev-vdW-DF2": -0.48, "r²SCAN+rVV10": -0.51, "optB88-vdW": -0.6, "RPBE": 0.33, "range": "0.93 eV, 194% of their mean size (0.12 eV without RPBE)", "signs": "differ, but only by RPBE's"}, "clean": {"rev-vdW-DF2": -0.43, "r²SCAN+rVV10": -0.47, "optB88-vdW": -0.54, "RPBE": 0.3}}, "rise_from_the_clean_face_eV": {"rev-vdW-DF2": -0.04, "r²SCAN+rVV10": -0.04, "optB88-vdW": -0.06, "RPBE": 0.03, "range": "0.09 eV, of values near zero (0.02 eV without RPBE)", "signs": "too near zero to tell"}, "in_rev-vdW-DF2": {"bonded": "no bond to the slab", "bonded_on_the_clean_face": "no bond to the slab", "bonds_to_the_slab_Å": "none, and the nearest contact is 3.14 Å", "own_bonds_Å": {"Cl1–Si2": 2.04, "Si2–Cl3": 2.03, "Si2–Cl4": 2.06, "Si2–Cl5": 2.04}, "bader_charge_e": -0.03, "bader_charges_e": {"Cl1": -0.73, "Si2": 2.85, "Cl3": -0.7, "Cl4": -0.73, "Cl5": -0.71}, "work_function_eV": {"the_layer_alone": 5.27, "with_it": 4.91}, "wavenumbers_cm-1": "14 21 28 36 43 55 139 142 202 203 206 386 548 578 598", "to_the_nearest_spectators_Å": ["Cl5–O(l) 3.67", "Cl4–C(l) 4.81", "Cl1–O(l) 4.95"], "structure_Å": "Cl1 0.00 0.00 3.05; Si2 -0.50 -1.88 3.66; Cl3 -0.05 -2.10 5.63; Cl4 0.58 -3.27 2.59; Cl5 -2.49 -2.21 3.36; O(l) -4.10 -5.45 2.73; C(l) 4.62 -5.67 1.60; O(l) -4.05 2.82 2.76"}, "run_times": ["a search for a fragment's layers with the learned potential PET-MAD (112 atoms): 2,717 s on 16 vCPUs (AMD EPYC).", "anneals by molecular dynamics, and relaxations with a learned potential, and not DFT (80 atoms): 145 s on one shared H100.", "relaxations with a learned potential, and not DFT, 2 runs (80 to 85 atoms): 2 s each on one shared H100.", "rev-vdW-DF2 relaxation of a slab in our DFT code, 11 runs (80 to 85 atoms): 59 to 463 s each on 16 vCPUs (AMD EPYC, Intel Xeon).", "rev-vdW-DF2 single point on a slab in our DFT code, with a search for lower electronic states, 4 runs (80 to 85 atoms): 67 to 569 s each on 16 vCPUs (AMD EPYC, Intel Xeon).", "a search for a fragment's poses with the learned potential PET-MAD (77 atoms): 465 s on 16 vCPUs (AMD EPYC).", "a search for a fragment's poses among spectators with the learned potential PET-MAD (85 atoms): 221 s on 16 vCPUs (Intel Xeon).", "r²SCAN+rVV10 single point on a slab in our DFT code, with a search for lower electronic states, 2 runs (80 to 85 atoms): 138 to 180 s each on 16 vCPUs (AMD EPYC).", "optB88-vdW single point on a slab in our DFT code, with a search for lower electronic states, 2 runs (80 to 85 atoms): 58 to 80 s each on 16 vCPUs (AMD EPYC, Intel Xeon).", "RPBE single point on a slab in our DFT code, with a search for lower electronic states, 2 runs (80 to 85 atoms): 67 to 93 s each on 16 vCPUs (Intel Xeon).", "rev-vdW-DF2 force constants of an adsorbate by finite differences in our DFT code (85 atoms): 462 s on 16 vCPUs (AMD EPYC)."]}